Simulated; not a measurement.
{"formula": "Rb3La2BiSe6", "space_group": "C2/m", "property": "electric field gradients and quadrupole couplings", "method": {"name": "r²SCAN+rVV10", "program": "dft", "known_error": "In our tests on 74 crystals, 83 quadrupole couplings of various elements lay typically 10% from the measured ones, and within 25% four times in five, though small ones can be far off."}, "notes": ["The gradients are for atoms at rest. Vzz is the tensor's principal value of largest size. A coupling is the size of eQVzz/h, for the isotope's tabulated quadrupole moment Q (Stone, IAEA, INDC(NDS)-0833, 2021, and for Bi arXiv:2503.19488). A site's number counts its element's sites in the structure's order. The gradients are calculated with harder PAW data than usual, which can change the gradients at elements other than Bi by about a tenth.", "Spin–orbit coupling is left out, which can move the gradients at and beside Bi. In our tests it moved some heavy elements' by next to nothing, and Bi's in Bi₂Se₃ by over half.", "The remaining notes are on the crystal's structure and ground state.", "Without spin–orbit coupling, the gap in r²SCAN+rVV10 of a compound of Pb, Bi or Po can be far wider than the real one, as it is in PbTe and Bi₂Te₃.", "With spin–orbit coupling a gap in r²SCAN+rVV10 is usually too narrow, so it needn't be nearer the real one than the gap without."], "values": {"sites": {"Rb1": {"Vzz_1e21_V_per_m2": -4.26, "asymmetry": 0.22, "isotope": "87Rb", "quadrupole_coupling_size_MHz": 13.7, "highest_NQR_line_MHz": 6.92}, "Rb2": {"Vzz_1e21_V_per_m2": -4.12, "asymmetry": 0.08, "isotope": "87Rb", "quadrupole_coupling_size_MHz": 13.3, "highest_NQR_line_MHz": 6.66}, "La": {"Vzz_1e21_V_per_m2": 4.52, "asymmetry": 0.0, "isotope": "139La", "quadrupole_coupling_size_MHz": 22.5, "highest_NQR_line_MHz": 4.83}, "Bi": {"Vzz_1e21_V_per_m2": -6.53, "asymmetry": 0.01, "Vzz_axis": "at 57° to its shortest bond (to Se)", "isotope": "209Bi", "quadrupole_coupling_size_MHz": 66.7, "highest_NQR_line_MHz": 11.1}, "Se1": {"Vzz_1e21_V_per_m2": 14.6, "asymmetry": 0.05}, "Se2": {"Vzz_1e21_V_per_m2": 14.6, "asymmetry": 0.06}}}, "structure": {"cell": {"a": 7.604, "b": 13.17, "c": 8.296, "beta": 107.8}, "sites": [["Rb", "2a", 0, 0, 0], ["Rb", "4g", 0, 0.3336, 0], ["La", "4h", 0, 0.1667, 0.5], ["Bi", "2d", 0, 0.5, 0.5], ["Se", "4i", 0.2394, 0, 0.7052], ["Se", "8j", 0.2329, 0.3355, 0.7052]], "relaxed_in": "r²SCAN+rVV10", "starting_structure": "a calculated one from the Alexandria database"}, "ground_state": {"method": "r²SCAN+rVV10", "program": "dft", "energy_above_hull_meV_per_atom": 2, "magnetic_order": "none"}, "notes_on_the_results": {"notes": ["By Löwdin's projections, Bi's p orbital along the axis of Vzz holds 0.76 electrons, and the two across it 0.73 each on average. These counts move charge from anions to cations, so they compare only between sites with like neighbours, and to about 0.03 electron. In our tests an imbalance of under 0.2 electron followed the gradient poorly."]}, "run_times": {"this_property": ["r²SCAN+rVV10 single point with electric field gradients (12 atoms, 100 k-points, 800 eV cutoff): 43 s on 16 vCPUs (Intel Xeon).", "r²SCAN+rVV10 single point (12 atoms, 100 k-points): 8 s on 16 vCPUs (AMD EPYC).", "Together these used 14 vCPU-minutes."]}}